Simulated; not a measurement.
{"formula": "BaGa2Al2", "space_group": "I4/mmm", "property": "electric field gradients and quadrupole couplings", "method": {"name": "r²SCAN", "program": "dft", "known_error": "In our tests on 74 crystals, 83 quadrupole couplings of various elements lay typically 10% from the measured ones, and within 25% four times in five, though small ones can be far off."}, "notes": ["The gradients are for atoms at rest. Vzz is the tensor's principal value of largest size. A coupling is the size of eQVzz/h, for the isotope's tabulated quadrupole moment Q (Stone, IAEA, INDC(NDS)-0833, 2021)."], "caution": "Some of these results are doubtful; see the notes after them.", "values": {"sites": {"Ba": {"Vzz_1e21_V_per_m2": 2.25, "asymmetry": 0.0, "isotope": "137Ba", "quadrupole_coupling_size_MHz": 12.8, "highest_NQR_line_MHz": 6.41}, "Ga": {"Vzz_1e21_V_per_m2": -6.92, "asymmetry": 0.0, "isotope": "69Ga", "quadrupole_coupling_size_MHz": 28.6, "highest_NQR_line_MHz": 14.3}, "Al": {"Vzz_1e21_V_per_m2": -0.64, "asymmetry": 0.0, "Vzz_axis": "along c (towards a neighbouring Al)", "isotope": "27Al", "quadrupole_coupling_size_MHz": 2.27, "highest_NQR_line_MHz": 0.682}}}, "structure": {"cell": {"a": 4.607, "c": 10.885}, "sites": [["Ba", "2a", 0, 0, 0], ["Ga", "4d", 0, 0.5, 0.25], ["Al", "4e", 0, 0, 0.3759]], "relaxed_in": "r²SCAN", "starting_structure": "a calculated one from the Alexandria database"}, "ground_state": {"method": "r²SCAN", "program": "dft", "energy_above_hull_meV_per_atom": 42, "magnetic_order": "none"}, "notes_on_the_results": {"notes": ["By Löwdin's projections, Al's p orbital along the axis of Vzz holds 0.72 electrons, and the two across it 0.68 each on average. These counts move charge from anions to cations, so they compare only between sites with like neighbours, and to about 0.03 electron. In our tests an imbalance of under 0.2 electron followed the gradient poorly.", "At Ba and Ga, a coarser mesh of k-points may change the gradient by up to a quarter, or by 0.04 × 10²¹ V/m² where it is small.", "The remaining notes are on the crystal's structure and ground state.", "The crystal lies 42 meV per atom above another structure of this formula, one from the Materials Project in space group I4/mmm too but with its atoms arranged differently."]}, "run_times": {"this_property": ["r²SCAN single point with electric field gradients (5 atoms, 3,888 k-points): 7 s on 16 vCPUs (AMD EPYC).", "r²SCAN single point with electric field gradients (5 atoms, 1,600 k-points): 8 s on 4 vCPUs (AMD EPYC).", "r²SCAN single point (5 atoms, 864 k-points): 7 s on 4 vCPUs (AMD EPYC).", "Together these used 2.9 vCPU-minutes."]}}